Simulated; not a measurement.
{"formula": "Ni3V2O8", "space_group": "Cmce", "property": "relaxed structure and ground state", "method": {"name": "vdW-DF-cx", "program": "VASP 6.6.1", "in_general": "The crystal is relaxed with density functional theory in VASP, a plane-wave PAW code, using vdW-DF-cx, a nonlocal van der Waals functional, with spin. DFT starts from a learned potential's guess (PET-MAD or PET-OMat) where that lies near the starting structure, and from the starting structure too where the guess goes far. A few collinear magnetic orders are tried wherever a moment survives, and the relaxation keeps the starting symmetry unless such an order lowers it. All this is at 0 K, for perfectly ordered crystals, without zero-point energy, spin–orbit coupling or a Hubbard U. VASP gives the energies, forces and stresses, and our own optimiser moves the atoms and the cell, with the stress corrected for the finite cutoff.", "caveats": ["This functional's exchange is a GGA's, which makes a magnetic insulator's gap far too narrow, or closes it. In our test rev-vdW-DF2 gave NiCl₂ 1.0 eV, where HSE06 gave 4.2."]}, "notes": ["This functional's exchange is a GGA's, which makes a magnetic insulator's gap far too narrow, or closes it. In our test rev-vdW-DF2 gave NiCl₂ 1.0 eV, where HSE06 gave 4.2."], "values": {"volume_Å3_per_atom": 10.37, "density_g_per_cm3": 5.0, "formation_energy_eV_per_atom": -1.666, "band_gap_eV": 0.81, "least_direct_gap_eV": 0.86, "magnetic_order": "antiferromagnetic", "net_spin_moment_μB_per_formula_unit": 0.0, "largest_atomic_spin_moment_μB": 1.44}, "structure": {"cell": {"a": 5.832, "b": 11.347, "c": 8.144}, "sites": [["Ni", "4a", 0, 0, 0], ["Ni", "8e", 0.25, 0.1296, 0.25], ["V", "8f", 0, 0.1253, 0.6179], ["O", "8f", 0, 0.0003, 0.2461], ["O", "8f", 0, 0.2469, 0.2341], ["O", "16g", 0.2403, 0.1187, 0.4961]], "relaxed_in": "vdW-DF-cx", "starting_structure": "a measured one from the Crystallography Open Database", "before_relaxation": {"space_group": "Cmce", "cell": {"a": 5.933, "b": 11.385, "c": 8.239}, "sites": [["Ni", "4a", 0, 0, 0], ["Ni", "8e", 0.25, 0.131, 0.25], ["V", "8f", 0, 0.124, 0.62], ["O", "8f", 0, 0.001, 0.241], ["O", "8f", 0, 0.249, 0.233], ["O", "16g", 0.237, 0.121, 0.495]]}}, "measured": ["Measured at an unlisted temperature: a = 5.933 Å, b = 11.385 Å and c = 8.239 Å (Isasi, Journal of Alloys and Compounds 322, 89, 2001; COD 1526438). The relaxed volume is 3.2% smaller. In the measured cell, the relaxed fractional coordinates put every atom within 0.05 Å of its measured place."], "notes_on_the_results": {"notes": ["Relaxed Ni₃V₂O₈: space group Cmce, 26 atoms in the primitive cell, 10.37 Å³ per atom, 5.00 g/cm³", "Neighbours: Ni1 has 6 O (2 at 2.00 and 4 at 2.03 Å) [NiO₆ octahedron, angles 83 to 97°]. Ni2 has 6 O (2 at 1.98, 2 at 2.01 and 2 at 2.07 Å) [NiO₆ octahedron, angles 87 to 95°]. V has 4 O (2 at 1.72, 1 at 1.73 and 1 at 1.81 Å) [VO₄ tetrahedron]. O1 has 1 V at 1.81 Å and 3 Ni (1 at 2.00 and 2 at 2.07 Å). O2 has 1 V at 1.73 Å and 2 Ni at 1.98 Å. O3 has 1 V at 1.72 Å and 2 Ni at 2.01 and 2.03 Å. The shortest Ni–Ni distance is 2.90 Å, Ni–V 3.32 Å and V–V 3.43 Å.", "Formation energy: −1.666 eV per atom, from ferromagnetic fcc Ni (space group Fm-3m), bcc V (space group Im-3m) and O₂ molecules.", "Magnetism: undecided, since the lowest states are too close to rank with confidence. One has a net moment of 2.0 μB per formula unit, and the results here are for another, which is antiferromagnetic, with no net moment. Spins are opposed in half of the Ni1–Ni2 pairs at 2.90 Å and in all of the Ni2–Ni2 pairs at 2.92 Å. The moments within atomic spheres, whose radii are about 0.4 of each atom's shortest bond and so grow with it, are Ni1 ±1.44; Ni2 ±1.42; V ±0.04; O1 ±0.04; O3 ±0.08 and 0.00 μB.", "This is the lowest state found from 18 collinear starts. On the structure relaxed from parallel spins, rougher runs with fewer k-points give the states these energies in meV per Ni, by the share of pairs that are opposed: half of Ni1–Ni2 at 2.91 Å, all of Ni2–Ni2 at 2.92 Å, none at 4.90 Å, none of Ni1–Ni1 at 5.02 Å and all of Ni2–Ni2 at 5.04 Å, −9.2; this order (half of Ni1–Ni2 at 2.91 Å, all of Ni2–Ni2 at 2.92 Å, none at 4.90 Å, all of Ni1–Ni1 at 5.02 Å and all of Ni2–Ni2 at 5.04 Å), −9.2; half of Ni1–Ni2 at 2.91 Å, all of Ni2–Ni2 at 2.92 Å, none at 4.90 Å, all of Ni1–Ni1 at 5.02 Å and none of Ni2–Ni2 at 5.04 Å, −7.4; all of Ni1–Ni2 at 2.91 Å, none of Ni2–Ni2 at 2.92 Å, all at 4.90 Å, none of Ni1–Ni1 at 5.02 Å and none of Ni2–Ni2 at 5.04 Å, −3.9; parallel, 0. With each relaxed and with the full k-points, this state lies 10.1 meV per Ni below parallel spins. The order that is lowest in the list ends 0.1 meV per Ni above this one. The list leaves out further states, from −4.9 up.", "Band gap (vdW-DF-cx): 0.81 eV, indirect, from the zone-boundary point k = (0, 1, 0) to the zone-boundary point k = (0, 0, 0.5). The least direct gap is 0.86 eV, at a point near k = (0, 0.48, 0.44). Here k is in the reciprocal axes of the conventional cell."]}, "run_times": {"this_calculation": ["The learned potential PET-OMat, first guess at the structure, which DFT may not use (26 atoms): 10 s on 4 vCPUs (AMD EPYC).", "VASP, vdW-DF-cx single point, 24 runs: from 1.7 min (26 atoms, 45 k-points, light settings) to 26 min (52 atoms, 24 k-points, spin-polarised, light settings) on 32 vCPUs, summing to 2.6 h.", "The learned potential PET-OMat, finite-difference Hessian to precondition DFT's relaxation, 3 runs (26 atoms): 13 to 19 s each on 4 vCPUs (AMD EPYC), summing to 50 s.", "VASP, vdW-DF-cx relaxation, 3 runs (26 atoms, 45 k-points, spin-polarised): from 14 min (5 steps) to 16 min (4 steps) on 32 vCPUs (Intel Xeon), summing to 44 min.", "VASP, vdW-DF-cx single point with band energies (26 atoms, 90 k-points, bands at 358 k-points, spin-polarised): 1.9 h on 32 vCPUs (AMD EPYC).", "Together these used 167 vCPU-hours."]}}